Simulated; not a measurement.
{"material": "amorphous Ta₀.₉Be₀.₁O₂.₀₁N₀.₂₂ on monolayer WSe₂", "family": "amorphous insulators on monolayer channels", "design": {"channel": "WSe2", "host": "Ta", "guest": "Be", "share": 0.1, "nitrogen": 0.1}, "what": "one periodic stack of amorphous Ta₀.₉Be₀.₁O₂.₀₁N₀.₂₂ and monolayer WSe₂, with two interfaces", "formula": "Be4Ta35W12H8N9O82Se24", "method": "A stack is periodic, with one perfect trigonal prismatic sheet of 12 formula units between the two faces of a film of the insulator. The film was melted and quenched alone by the learned potential PET-MAD, with every mass set to 25 u, and four hydrogens on each face, which extra anions balance (two H₂O in an oxide). Restraints kept it within 21 Å, the anions apart, and each hydrogen on an anion near its face. That potential, with D3's dispersion, laid the sheet on the film and set the stack's height. Then r²SCAN+rVV10 relaxed its atoms for up to about eight steps at Γ, and r²SCAN at one other k-point lined up the sheet and the film's middle by the potentials at their atoms. The insulator's edges are medians over 6 cells of the glass alone, which PET-MAD quenched and r²SCAN relaxed. They are from PBE0 with 1/ε∞ of exact exchange, in one snapshot of PET-MAD's zero-point and 300 K vibrations. The sheet is cut from the 2H crystal, as r²SCAN+rVV10 relaxes that. Its edges are the free sheet's in HSE06, each moved as spin–orbit coupling moves r²SCAN's. The code is our DFT code, but for the crystal, the spin–orbit shifts and the glass's ε∞, which are VASP's.", "check_against_measurements": {"summary": "This method failed its check, against 20 barriers for holes by photoemission on MoS₂ and WS₂ of one or more layers. A change of insulator was 1.31 eV off (root mean square), where 0.5 was allowed and predicting no change gives 1.28. The values were 1.0 eV off, and the worst, one each of TiO₂ and ZnO, 2.5 eV. Three changes of channel on silica were 0.95 eV off, against 0.57. Six conduction edges by internal photoemission were from 0.4 eV too low to 1.4 eV too high. These figures are from before hydrogen was tethered to the anions in the melt. The channel's gap, which the barrier for electrons subtracts, is unchecked, as are the density, the permittivity and the bonds.", "properties": {}}, "caveats": ["The barriers rest on the dipoles of the film's faces, which the potential and the assumed amount of hydrogen set, and the standard errors leave that out. The potential feels no long-range field, and nothing keeps a film unpolarised. So a stack's barriers are for the film's middle, between faces whose own can differ by 2 eV. An insulator that is grown on a sheet may meet it quite differently, and its screening of the sheet's gap isn't included.", "A stack has a gap if r²SCAN gives it over 0.3 eV at its one k-point. The others are averaged in, and the mean is unsound if they are the majority.", "By our own rule, a cell is partly crystallised if its cations' strongest Bragg peak is over half a perfect crystal's. Glassy ones have 0.15 to 0.4 of it, and some lie between.", "The hybrid's gaps of these glasses can miss those of real films by about 2 eV either way. Silica's is 9.9 eV against a measured 8.9 (Afanas'ev and Stesmans, 2000).", "The quick quench leaves defects in some films, such as molecules of water, or silicon with under four anions."], "this_stack": {"electron_barrier_ev": -0.384, "hole_barrier_ev": 3.294, "r2scan_gap_at_one_k_point_ev": 1.333}, "mean_of_all_stacks": {"electron_barrier_ev": 0.131, "hole_barrier_ev": 2.779, "percent_with_a_gap": 100.0}, "partly_crystallised": false, "strongest_bragg_peak_of_the_cations": 0.142, "closest_pair_across_without_hydrogen": {"atoms": "Se–O", "angstrom": 2.94}, "hydrogens_on_no_anion": 0, "oxygens_with_two_or_more_hydrogens": 1, "quench_ps": 14.4, "structure_from_learned_potential": {"lattice_angstrom": [[11.424, 0.0, 0.0], [-5.712, 9.894, 0.0], [0.0, 0.0, 25.972]], "sites_fractional": [["W", 0.1527, 0.6637, 0.0611], ["Se", 0.8215, 0.3305, 0.9963], ["Se", 0.8214, 0.3329, 0.1246], ["W", 0.3214, 0.9982, 0.0608], ["Se", 0.9877, 0.6644, 0.9962], ["Se", 0.9843, 0.6631, 0.1235], ["W", 0.1542, 0.1645, 0.0609], ["Se", 0.8201, 0.8313, 0.9966], ["Se", 0.8207, 0.8311, 0.1249], ["W", 0.3209, 0.498, 0.0615], ["Se", 0.9878, 0.1645, 0.997], ["Se", 0.988, 0.1647, 0.125], ["W", 0.4888, 0.8316, 0.0615], ["Se", 0.1547, 0.4978, 0.9973], ["Se", 0.153, 0.4978, 0.1253], ["W", 0.4881, 0.3316, 0.0606], ["Se", 0.1541, 0.9975, 0.9971], ["Se", 0.1536, 0.9969, 0.1245], ["W", 0.6542, 0.6643, 0.0609], ["Se", 0.3209, 0.3321, 0.9974], ["Se", 0.3211, 0.3306, 0.125], ["W", 0.8209, 0.998, 0.0611], ["Se", 0.4873, 0.6642, 0.9974], ["Se", 0.4879, 0.6648, 0.1255], ["W", 0.6557, 0.1648, 0.061], ["Se", 0.321, 0.8309, 0.998], ["Se", 0.3202, 0.831, 0.1249], ["W", 0.8194, 0.4973, 0.0598], ["Se", 0.4892, 0.1644, 0.9974], ["Se", 0.4882, 0.1646, 0.1241], ["W", 0.9861, 0.8303, 0.0604], ["Se", 0.653, 0.4979, 0.996], ["Se", 0.6543, 0.4975, 0.1247], ["W", 0.9873, 0.3309, 0.0611], ["Se", 0.6544, 0.9974, 0.9971], ["Se", 0.6551, 0.9986, 0.1254], ["O", 0.1037, 0.9279, 0.6446], ["O", 0.4126, 0.4609, 0.5376], ["Ta", 0.4585, 0.0919, 0.297], ["Ta", 0.5235, 0.3892, 0.7826], ["O", 0.7651, 0.4881, 0.6445], ["Ta", 0.8298, 0.2443, 0.2904], ["Ta", 0.0934, 0.3118, 0.511], ["O", 0.3492, 0.9115, 0.2769], ["N", 0.9424, 0.49, 0.7251], ["Ta", 0.0541, 0.5672, 0.5553], ["O", 0.2321, 0.316, 0.4729], ["N", 0.1385, 0.7039, 0.6089], ["O", 0.5633, 0.2715, 0.5846], ["O", 0.5693, 0.013, 0.5811], ["O", 0.9645, 0.1862, 0.4568], ["Ta", 0.5903, 0.5252, 0.3701], ["O", 0.0192, 0.6456, 0.3383], ["Ta", 0.7949, 0.8152, 0.5555], ["O", 0.9376, 0.7533, 0.7652], ["O", 0.4015, 0.9365, 0.7745], ["O", 0.8415, 0.8506, 0.3056], ["Ta", 0.3531, 0.7888, 0.823], ["N", 0.966, 0.3825, 0.3414], ["N", 0.1888, 0.5135, 0.5308], ["O", 0.2299, 0.9016, 0.4131], ["O", 0.5872, 0.8246, 0.278], ["N", 0.7049, 0.639, 0.5878], ["O", 0.5817, 0.8978, 0.3809], ["Ta", 0.8253, 0.4493, 0.3639], ["O", 0.2283, 0.3992, 0.3616], ["O", 0.7953, 0.7695, 0.6805], ["Ta", 0.2878, 0.0561, 0.8558], ["Ta", 0.0784, 0.7084, 0.4318], ["O", 0.4105, 0.2828, 0.7232], ["O", 0.4366, 0.9883, 0.4825], ["O", 0.5828, 0.4198, 0.8533], ["O", 0.9944, 0.4421, 0.6147], ["O", 0.4823, 0.7284, 0.4776], ["Ta", 0.3454, 0.5368, 0.7328], ["O", 0.9225, 0.2748, 0.2332], ["Ta", 0.3772, 0.0628, 0.4298], ["O", 0.6058, 0.4326, 0.5046], ["O", 0.0847, 0.2094, 0.5669], ["O", 0.3086, 0.1296, 0.3172], ["O", 0.7565, 0.3693, 0.2992], ["N", 0.854, 0.9359, 0.7522], ["O", 0.3566, 0.0527, 0.5997], ["O", 0.8668, 0.5257, 0.5457], ["Ta", 0.388, 0.6109, 0.5338], ["O", 0.8255, 0.0833, 0.3161], ["O", 0.746, 0.7901, 0.4871], ["O", 0.6497, 0.4049, 0.3935], ["O", 0.8304, 0.0531, 0.8299], ["Ta", 0.7965, 0.2126, 0.4682], ["Ta", 0.6449, 0.5888, 0.6659], ["O", 0.1566, 0.7254, 0.8164], ["Ta", 0.2348, 0.8764, 0.6567], ["O", 0.9146, 0.5477, 0.4289], ["O", 0.1362, 0.1138, 0.7468], ["O", 0.4134, 0.1709, 0.8044], ["O", 0.9404, 0.352, 0.5099], ["O", 0.5092, 0.6213, 0.6919], ["O", 0.091, 0.1261, 0.3784], ["Be", 0.2461, 0.2338, 0.713], ["O", 0.4733, 0.2119, 0.2426], ["N", 0.6691, 0.5113, 0.7328], ["O", 0.8797, 0.5315, 0.8313], ["O", 0.3569, 0.7117, 0.8873], ["O", 0.6483, 0.3023, 0.7741], ["O", 0.1409, 0.747, 0.7096], ["O", 0.7748, 0.2735, 0.4065], ["Ta", 0.0132, 0.0648, 0.798], ["Ta", 0.0841, 0.5697, 0.6678], ["Ta", 0.4966, 0.1008, 0.544], ["O", 0.7787, 0.5972, 0.3366], ["N", 0.4568, 0.7066, 0.5932], ["O", 0.0972, 0.9953, 0.843], ["O", 0.9347, 0.0429, 0.6563], ["Ta", 0.1488, 0.5038, 0.3547], ["Ta", 0.1699, 0.7524, 0.282], ["O", 0.8263, 0.9575, 0.4024], ["Ta", 0.998, 0.6375, 0.7793], ["O", 0.3928, 0.1745, 0.4981], ["O", 0.4872, 0.096, 0.3731], ["O", 0.3386, 0.1734, 0.906], ["O", 0.659, 0.0905, 0.7564], ["Ta", 0.2603, 0.2425, 0.3518], ["O", 0.0794, 0.2468, 0.8196], ["O", 0.7001, 0.0186, 0.4753], ["Ta", 0.5544, 0.876, 0.6275], ["O", 0.2448, 0.195, 0.6491], ["Ta", 0.7438, 0.397, 0.7093], ["N", 0.5968, 0.2218, 0.6814], ["Ta", 0.5045, 0.1154, 0.7478], ["O", 0.113, 0.6941, 0.2207], ["Be", 0.8111, 0.9262, 0.6875], ["Be", 0.9637, 0.088, 0.4112], ["O", 0.9829, 0.935, 0.5609], ["Ta", 0.4215, 0.3557, 0.4799], ["O", 0.4491, 0.4156, 0.3285], ["Ta", 0.4386, 0.2189, 0.6482], ["Ta", 0.7149, 0.9007, 0.3317], ["O", 0.2984, 0.6306, 0.7805], ["O", 0.7242, 0.9071, 0.5868], ["O", 0.0894, 0.8675, 0.2952], ["Ta", 0.6477, 0.8544, 0.4408], ["O", 0.9792, 0.804, 0.4069], ["O", 0.1712, 0.2349, 0.2744], ["O", 0.3539, 0.2248, 0.4127], ["O", 0.5114, 0.4144, 0.6362], ["O", 0.6434, 0.7155, 0.3781], ["O", 0.6639, 0.9114, 0.6885], ["O", 0.1777, 0.6183, 0.4126], ["O", 0.3388, 0.9295, 0.8716], ["O", 0.4434, 0.4959, 0.7856], ["O", 0.4843, 0.4929, 0.4306], ["O", 0.6271, 0.1163, 0.281], ["O", 0.2416, 0.5724, 0.6791], ["O", 0.2364, 0.6292, 0.3016], ["Be", 0.8637, 0.8063, 0.7345], ["O", 0.6639, 0.2212, 0.5081], ["Ta", 0.9375, 0.7779, 0.3376], ["Ta", 0.705, 0.9629, 0.779], ["O", 0.3464, 0.0463, 0.6978], ["O", 0.1023, 0.7117, 0.5016], ["Ta", 0.6937, 0.4682, 0.5683], ["O", 0.5466, 0.8305, 0.8091], ["O", 0.4021, 0.8687, 0.6586], ["O", 0.23, 0.3609, 0.7211], ["Ta", 0.0727, 0.0667, 0.6171], ["H", 0.5545, 0.2515, 0.2222], ["H", 0.0904, 0.2393, 0.2656], ["H", 0.4942, 0.8022, 0.2761], ["H", 0.1719, 0.1649, 0.2537], ["H", 0.3558, 0.7561, 0.9187], ["H", 0.787, 0.4918, 0.8431], ["H", 0.0196, 0.2639, 0.8403], ["H", 0.5332, 0.3593, 0.8813]]}, "structure_after_r2scan": {"lattice_angstrom": [[11.424, 0.0, 0.0], [-5.712, 9.894, 0.0], [0.0, 0.0, 25.972]], "sites_fractional": [["W", 0.1087, 0.5788, 0.0677], ["Se", 0.7767, 0.2456, 0.0031], ["Se", 0.7757, 0.2468, 0.1319], ["W", 0.2764, 0.9134, 0.0673], ["Se", 0.9435, 0.5799, 0.0027], ["Se", 0.9415, 0.5781, 0.1317], ["W", 0.1094, 0.08, 0.0676], ["Se", 0.7769, 0.7468, 0.0032], ["Se", 0.777, 0.7463, 0.1319], ["W", 0.2765, 0.4141, 0.0684], ["Se", 0.9432, 0.0802, 0.0034], ["Se", 0.943, 0.08, 0.1323], ["W", 0.4441, 0.7463, 0.0675], ["Se", 0.11, 0.4129, 0.0035], ["Se", 0.1095, 0.4136, 0.1324], ["W", 0.4425, 0.2455, 0.0677], ["Se", 0.1097, 0.9137, 0.003], ["Se", 0.1097, 0.9134, 0.1316], ["W", 0.6101, 0.5802, 0.0674], ["Se", 0.276, 0.2484, 0.0043], ["Se", 0.2762, 0.2461, 0.1324], ["W", 0.7768, 0.9132, 0.0677], ["Se", 0.4428, 0.579, 0.0033], ["Se", 0.4444, 0.5807, 0.1323], ["W", 0.6095, 0.0793, 0.0676], ["Se", 0.2761, 0.7459, 0.0038], ["Se", 0.2772, 0.7463, 0.1313], ["W", 0.7766, 0.4129, 0.0669], ["Se", 0.4436, 0.0798, 0.0031], ["Se", 0.4424, 0.0783, 0.1318], ["W", 0.9433, 0.7459, 0.0675], ["Se", 0.6083, 0.4121, 0.0029], ["Se", 0.6106, 0.4132, 0.1312], ["W", 0.9433, 0.2467, 0.068], ["Se", 0.6102, 0.9131, 0.0031], ["Se", 0.6099, 0.913, 0.1319], ["O", 0.1119, 0.9395, 0.6404], ["O", 0.4326, 0.4853, 0.5347], ["Ta", 0.4813, 0.1314, 0.2916], ["Ta", 0.5356, 0.404, 0.7833], ["O", 0.7617, 0.4942, 0.6401], ["Ta", 0.854, 0.281, 0.2939], ["Ta", 0.1064, 0.3301, 0.5091], ["O", 0.3649, 0.9515, 0.2706], ["N", 0.9488, 0.5011, 0.7199], ["Ta", 0.0714, 0.5877, 0.5506], ["O", 0.2462, 0.3361, 0.472], ["N", 0.156, 0.7206, 0.6056], ["O", 0.5609, 0.2954, 0.581], ["O", 0.576, 0.029, 0.5782], ["O", 0.9777, 0.2131, 0.4539], ["Ta", 0.6008, 0.5578, 0.3682], ["O", 0.0363, 0.6874, 0.3408], ["Ta", 0.8024, 0.828, 0.5527], ["O", 0.9502, 0.7644, 0.7587], ["O", 0.3881, 0.9579, 0.7798], ["O", 0.8526, 0.88, 0.3068], ["Ta", 0.3588, 0.7995, 0.8246], ["N", 0.9775, 0.4169, 0.3478], ["N", 0.2054, 0.5323, 0.5273], ["O", 0.2479, 0.9318, 0.411], ["O", 0.6118, 0.8747, 0.2746], ["N", 0.7079, 0.6471, 0.5833], ["O", 0.5978, 0.9327, 0.3812], ["Ta", 0.8332, 0.48, 0.3664], ["O", 0.2417, 0.4306, 0.3593], ["O", 0.8023, 0.7802, 0.6757], ["Ta", 0.2906, 0.0481, 0.853], ["Ta", 0.0962, 0.7397, 0.43], ["O", 0.417, 0.2852, 0.7257], ["O", 0.4644, 0.0258, 0.477], ["O", 0.6113, 0.4501, 0.8511], ["O", 0.0064, 0.4605, 0.6095], ["O", 0.4954, 0.7597, 0.4767], ["Ta", 0.3567, 0.5505, 0.7306], ["O", 0.9682, 0.3144, 0.2431], ["Ta", 0.3954, 0.0954, 0.4251], ["O", 0.6235, 0.4548, 0.4986], ["O", 0.0935, 0.2245, 0.5652], ["O", 0.3282, 0.1666, 0.3122], ["O", 0.7774, 0.4054, 0.3], ["N", 0.8527, 0.9357, 0.7513], ["O", 0.3657, 0.0697, 0.595], ["O", 0.8865, 0.5543, 0.5418], ["Ta", 0.4041, 0.6332, 0.5308], ["O", 0.8427, 0.1209, 0.3228], ["O", 0.7532, 0.8073, 0.4844], ["O", 0.6552, 0.4336, 0.3932], ["O", 0.8406, 0.086, 0.8178], ["Ta", 0.8109, 0.2407, 0.4684], ["Ta", 0.6481, 0.5984, 0.6627], ["O", 0.1617, 0.7263, 0.8135], ["Ta", 0.2411, 0.8864, 0.6532], ["O", 0.9301, 0.5783, 0.4295], ["O", 0.1356, 0.1217, 0.744], ["O", 0.4266, 0.1927, 0.8087], ["O", 0.9602, 0.3812, 0.5073], ["O", 0.521, 0.6426, 0.69], ["O", 0.1047, 0.1542, 0.3752], ["Be", 0.251, 0.2431, 0.7135], ["O", 0.5084, 0.2666, 0.2427], ["N", 0.6759, 0.5238, 0.7295], ["O", 0.8833, 0.5424, 0.8268], ["O", 0.359, 0.7009, 0.8825], ["O", 0.6547, 0.3155, 0.7704], ["O", 0.1526, 0.7565, 0.7058], ["O", 0.7768, 0.3001, 0.4086], ["Ta", 0.0165, 0.0657, 0.7964], ["Ta", 0.094, 0.5803, 0.6646], ["Ta", 0.5104, 0.1249, 0.5414], ["O", 0.7951, 0.6319, 0.3407], ["N", 0.4623, 0.7241, 0.592], ["O", 0.1015, 0.9879, 0.8364], ["O", 0.9423, 0.0533, 0.6551], ["Ta", 0.1651, 0.5382, 0.353], ["Ta", 0.1838, 0.7946, 0.2813], ["O", 0.8414, 0.9813, 0.4022], ["Ta", 0.0043, 0.6457, 0.7758], ["O", 0.4095, 0.2003, 0.4938], ["O", 0.5028, 0.1302, 0.3675], ["O", 0.3231, 0.1478, 0.9068], ["O", 0.6412, 0.0938, 0.7494], ["Ta", 0.2717, 0.2721, 0.3465], ["O", 0.0953, 0.2384, 0.8291], ["O", 0.7178, 0.0472, 0.4757], ["Ta", 0.5639, 0.8945, 0.6253], ["O", 0.248, 0.2063, 0.6495], ["Ta", 0.7473, 0.4064, 0.7064], ["N", 0.5972, 0.2361, 0.6775], ["Ta", 0.4934, 0.1288, 0.7469], ["O", 0.104, 0.7364, 0.2231], ["Be", 0.8183, 0.9332, 0.6856], ["Be", 0.9775, 0.1151, 0.4086], ["O", 0.9894, 0.9481, 0.5586], ["Ta", 0.4387, 0.3823, 0.476], ["O", 0.4628, 0.4487, 0.3259], ["Ta", 0.4427, 0.2351, 0.6452], ["Ta", 0.7282, 0.9339, 0.3309], ["O", 0.3149, 0.6506, 0.7755], ["O", 0.7302, 0.9176, 0.5844], ["O", 0.1101, 0.9113, 0.3021], ["Ta", 0.6609, 0.883, 0.4399], ["O", 0.9942, 0.8364, 0.4115], ["O", 0.1825, 0.2735, 0.2716], ["O", 0.3678, 0.255, 0.4086], ["O", 0.5013, 0.4268, 0.6389], ["O", 0.6496, 0.7471, 0.376], ["O", 0.6766, 0.9311, 0.6864], ["O", 0.1977, 0.6512, 0.4109], ["O", 0.3374, 0.9195, 0.8753], ["O", 0.4573, 0.5116, 0.7833], ["O", 0.4948, 0.5248, 0.4288], ["O", 0.6519, 0.1543, 0.2792], ["O", 0.246, 0.5726, 0.6752], ["O", 0.2383, 0.66, 0.2981], ["Be", 0.8656, 0.8103, 0.7312], ["O", 0.6904, 0.2543, 0.515], ["Ta", 0.9547, 0.8166, 0.3417], ["Ta", 0.7073, 0.9802, 0.7719], ["O", 0.3474, 0.0573, 0.6941], ["O", 0.1255, 0.738, 0.4998], ["Ta", 0.7107, 0.4855, 0.5629], ["O", 0.5538, 0.8593, 0.8083], ["O", 0.4136, 0.8873, 0.6574], ["O", 0.2402, 0.3719, 0.7235], ["Ta", 0.0798, 0.0801, 0.6151], ["H", 0.5971, 0.3233, 0.2283], ["H", 0.1075, 0.2892, 0.2613], ["H", 0.5335, 0.8685, 0.2583], ["H", 0.2058, 0.2375, 0.242], ["H", 0.3541, 0.7215, 0.9183], ["H", 0.7929, 0.5104, 0.8407], ["H", 0.0349, 0.2667, 0.8427], ["H", 0.5817, 0.4119, 0.8849]]}, "definitions": "The barrier for holes is the channel's valence edge less the insulator's, and that for electrons is the insulator's conduction edge less the channel's. By our own rule, the glass's valence edge passes over one filled level for every 20 anions, which in oxides usually puts it 0.2 to 0.7 eV under the highest, and with nitrogen can put it further. Its conduction edge passes over up to as many empty levels that are spread over fewer than ten atoms.", "run_times": ["r²SCAN and HSE06 on the channel in our DFT code, 2 runs (3 to 12 atoms): 24 to 45 s each on 16 vCPUs (AMD EPYC, Intel Xeon).", "melt, quench and vibrations of the glass with PET-MAD, 6 runs (97 atoms): 979 to 2,559 s each on 4 vCPUs (AMD EPYC, Intel Xeon).", "r²SCAN relaxation of the glass in our DFT code, 6 runs (97 atoms): 176 to 738 s each on 16 vCPUs (AMD EPYC, Intel Xeon).", "levels of the glass in our DFT code, once with HSE06 and twice with dielectric-dependent PBE0, 6 runs (97 atoms): 195 to 451 s each on 16 vCPUs (AMD EPYC).", "melt and quench of the film with PET-MAD, 16 runs (138 atoms): 1,253 to 2,501 s each on 4 vCPUs (AMD EPYC, Intel Xeon).", "relaxation of the sheet on the film with PET-MAD and D3, 16 runs (174 atoms): 424 to 708 s each on 4 vCPUs (AMD EPYC, Intel Xeon).", "r²SCAN+rVV10 relaxation of the stack in our DFT code, 16 runs (174 atoms): 92 to 639 s each on 16 vCPUs (AMD EPYC, Intel Xeon)."]}